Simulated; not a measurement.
{"formula": "CaFeO3", "space_group": "Pnma", "property": "relaxed structure and formation energy", "method": {"name": "r²SCAN+U (U = 2.5 eV on Fe)", "program": "dft", "known_error": "On oxides and halides with a U in our tests, it missed measured formation enthalpies by 0.03 eV per atom and volumes by 1% on average. Its competing phases and elements may have used any of our builds. Put on one zero, their energies agreed within 0.13 meV per atom in nine of ten, but about one magnetic run in fifty ended in another state."}, "notes": ["A learned potential took the relaxation's first steps, and DFT finished it. No distortion of lower symmetry was looked for, except any that an order of spins or orbitals brings, so the crystal may be unstable against one.", "The hull is built from a list of measured and predicted phases of these elements, in the same method. Most of those were relaxed by a learned potential and then loosely by DFT, which in a few left the potential's cell as it was.", "The energies of the metals with a U, and of O₂, F₂ and Cl₂, each have a shift that is fitted to measured formation enthalpies.", "The states at the Fermi level are averaged over about 0.1 eV.", "A label such as O1 counts that element's sites, in the structure's order.", "The measured crystal that matches it was made under high pressure, and may be only metastable at normal pressure.", "The formation energy is relative to fcc Ca, Fe's fitted energy and O₂'s fitted energy.", "r²SCAN+U can choose the wrong magnetic order, or give one to a crystal that really has none."], "caution": "Some of these results are doubtful; see the notes after them.", "structure": {"cell": {"a": 5.363, "b": 7.522, "c": 5.313}, "sites": [["Ca", "4c", 0.0399, 0.25, 0.4922], ["Fe", "4a", 0, 0, 0], ["O", "4c", 0.4864, 0.25, 0.5696], ["O", "8d", 0.2129, 0.5365, 0.7128]], "relaxed_in": "r²SCAN+U (U = 2.5 eV on Fe)", "before_relaxation": {"source": "a measured one from the Crystallography Open Database", "space_group": "Pnma", "cell": {"a": 5.352, "b": 7.54, "c": 5.326}, "sites": [["Ca", "4c", 0.0335, 0.25, 0.494], ["Fe", "4a", 0, 0, 0], ["O", "4c", 0.4896, 0.25, 0.5665], ["O", "8d", 0.2134, 0.5334, 0.7137]]}}, "values": {"formation_energy_eV_per_atom": -2.231, "energy_above_hull_meV_per_atom": 0, "band_gap_eV": 0.0, "states_at_fermi_level_per_eV_per_atom": 0.12, "unenhanced_sommerfeld_coefficient_mJ_per_K2_per_mol_of_atoms": 0.28, "density_g_per_cm3": 4.46, "volume_Å3_per_atom": 10.72, "magnetic_order": "ferromagnetic", "kind_of_order_is_decided_in_this_method": true, "net_moment_μB_per_formula_unit": 4.0, "dimensions_of_bonding": 3, "is_polar": false, "nearest_neighbours_Å": {"Fe–O": 1.92, "Ca–O": 2.35}, "neighbours": {"Ca": "10 O (8 at 2.35 to 2.62 and 2 at 3.00 Å) [2 more O at 3.19 Å]", "Fe": "6 O (2 at 1.92 and 4 at 1.93 Å) [FeO₆ octahedron]", "O1": "2 Fe at 1.92 Å (157° apart) and 4 Ca (1 at 2.35, 1 at 2.43 and 2 at 3.00 Å)", "O2": "2 Fe at 1.93 Å (157° apart) and 3 Ca (1 at 2.37, 1 at 2.56 and 1 at 2.62 Å)"}, "shortest_distances_of_other_pairs_Å": {"Ca–Fe": 3.1, "Ca–Ca": 3.72, "Fe–Fe": 3.76}, "lowest_mixture_of_other_formulas": [{"formula": "CaFe2O4", "space_group": "Pnma", "share_of_atoms": 0.7, "formation_energy_eV_per_atom": -2.192, "structure_is_from": "the Materials Project"}, {"formula": "CaO2", "space_group": "C2/c", "share_of_atoms": 0.3, "formation_energy_eV_per_atom": -2.259, "structure_is_from": "OQMD"}], "energy_above_that_mixture_meV_per_atom": -18}, "measured": ["Measured at an unlisted temperature: a = 5.352 Å, b = 7.540 Å and c = 5.326 Å (Takeda et al., Solid State Sciences 2, 673, 2000; COD 1526751). That crystal was made under high pressure. The relaxed volume is 0.3% smaller. In the measured cell, the relaxed fractional coordinates put every atom within 0.04 Å of its measured place."], "notes_on_the_results": {"notes": ["Through its 10 O, Ca shares faces with 2 Ca and 4 Fe, edges with 4 Ca and 4 Fe, and corners with 8 Ca. Through its 6 O, Fe shares faces with 4 Ca, edges with 4 Ca, and corners with 6 Fe (Fe–O–Fe 157°).", "Another structure of this formula, one from the Materials Project in space group Pm-3m, lies 44 meV per atom above the crystal.", "The relaxed crystal is itself among the listed phases, one from the Materials Project, and the Materials Project or the COD lists a sample in its space group.", "Occupations of the d shells' natural orbitals, out of 1 for each spin, with U = 2.5 eV on Fe: Fe, majority 1.00 × 3, 0.87 × 2 and minority 0.30 × 2, 0.17, 0.15 × 2.", "The electrons with a U may settle in several states, and this is the lowest that a search found in this cell.", "It has no gap, as the valence and conduction bands overlap, by at least 0.39 eV.", "The crystal comes out as a metal with its U, which suits insulators: a U favours moments, and an order of charges or orbitals that would open a gap can be missed."]}, "run_times": {"relaxation_and_ground_state": ["The learned potential PET-OMat, first guess at the structure, which DFT may not use (20 atoms): 10 s on 4 vCPUs (Intel Xeon).", "r²SCAN+U single point, 10 runs (20 atoms): from 9 s (24 k-points, spin-polarised, light settings) to 37 s (54 k-points, spin-polarised) on 4 vCPUs, summing to 3.2 min.", "r²SCAN+U single point, 28 runs (spin-polarised): from 6 s (20 atoms, 54 k-points) to 2.3 min (40 atoms, 200 k-points) on 16 vCPUs, summing to 13 min.", "r²SCAN+U single point (20 atoms, 54 k-points, spin-polarised): 3 s on one H100 GPU.", "r²SCAN+U search for the lowest filling of the orbitals, 2 runs (20 atoms, 18 k-points, spin-polarised, light settings): 13 to 23 s each on 4 vCPUs.", "r²SCAN+U relaxation, 3 runs (spin-polarised): from 39 s (20 atoms, 96 k-points, 6 steps) to 1.8 min (40 atoms, 96 k-points, 14 steps) on 16 vCPUs, summing to 3.4 min.", "r²SCAN+U relaxation (20 atoms, 200 k-points, spin-polarised, 4 steps): 5 s on one H100 GPU.", "r²SCAN+U single point with band energies, 4 runs (20 atoms, 400 k-points, spin-polarised): from 29 s (bands at 86 k-points) to 39 s (bands at 205 k-points) on 16 vCPUs (AMD EPYC), summing to 2.2 min.", "Together these used 5.2 vCPU-hours and 8 s of an H100."]}}